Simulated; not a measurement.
{"formula": "TbPtSb", "space_group": "F-43m", "property": "point defect", "of": {"defect": "N on Sb's site"}, "method": {"name": "HSE06 supercell at one k-point, with the atoms held where r²SCAN left them after a search in PBEsol, and corrected for its size", "program": "VASP 6.6.1, with our DFT code for the band gap and the permittivities, our DFT code for the step to the valence-band top, and pydefect 0.10.1 for the correction", "known_error": "This sort of defect wasn't checked systematically, but donors' levels deeper than 0.1 eV were 0.3 eV from measured ones on average, and anion vacancies' 0.5 eV. Any check of this hybrid's levels against measurement, here or in the notes, used r²SCAN's step from the supercell's highest filled level to the valence-band top. None was repeated with the hybrid's own step, which is used here. That step is calculated in our DFT code, and is taken to be the same in VASP."}, "notes": ["An electron that might trap itself beside it wasn't sought. Only the nearest neighbours are listed, so longer bonds may be left out.", "The remaining notes are on the crystal's structure and ground state.", "Tb is calculated as trivalent, with its 4f electrons held in the core, so their moment and levels are left out. Its PAW file is pslibrary's, regenerated with an added f projector that was set by agreement with VASP.", "The ground state's band edges weren't searched for again with spin–orbit coupling, so its gap with that may be too wide. The ground state's two gaps alone don't show whether spin–orbit coupling has inverted the bands.", "With spin–orbit coupling a gap in r²SCAN is usually too narrow, unless the bands are inverted, so it needn't be nearer the real one than the gap without.", "The ground state's values with spin–orbit coupling are our DFT code's without it, plus the changes that VASP finds in r²SCAN, since our DFT code can't add it with our PAW files that hold 4f electrons in the core."], "caution": "Some of these results are doubtful; see the notes after them.", "values": {"host_band_gap_eV": 0.81, "stable_charges": [0, -1], "further_charges_may_be_stable": true, "transition_levels": [{"charges": "0/-1", "above_valence_band_eV": 0.19, "below_conduction_band_eV": 0.62}]}, "structure": {"cell": {"a": 6.59}, "sites": [["Tb", "4a", 0, 0, 0], ["Pt", "4c", 0.25, 0.25, 0.25], ["Sb", "4b", 0.5, 0.5, 0.5]], "relaxed_in": "r²SCAN", "starting_structure": "a calculated one from the Materials Project"}, "ground_state": {"method": "r²SCAN", "program": "our DFT code", "energy_above_hull_meV_per_atom": 0, "magnetic_order_without_4f_moments": "none"}, "notes_on_the_results": {"notes": ["Charges from +2 to −4 were calculated, in a supercell of 48 atoms whose images lie 11.4 Å apart. There, at one mean-value k-point, away from Γ, VASP relaxed 31 defect structures with PBEsol, and then, with r²SCAN, the best at each charge that the defect held. A relaxation stops, often at its first step in the second functional, once it is predicted to gain under 4 meV more in the first or 8 meV in the second, and that gain is counted. One that runs out of steps may have up to 50 meV left. The size correction (after Kumagai and Oba) uses a static permittivity of 19.3. Across a direct gap of only 0.47 eV that permittivity may be too large, and so the correction too small.", "VASP then ran HSE06 on four of the defect's structures and on the perfect cell, with the atoms held. Those are the states that were stable in r²SCAN or might become so, and the hybrid hasn't tested any other charge. The valence-band top is the perfect cell's highest level, moved by HSE06's own step from its k-point to the true top, and the gap of 0.8 eV is HSE06's by our DFT code. These values leave out spin–orbit coupling, which narrows the ground state's gap by 0.24 eV. The 4f electrons of Tb are held in the core, so any band edge, level or trapping that they would bring is left out. The step from the perfect cell's highest filled level to the valence-band top is 0.62 eV, by two HSE06 runs in our DFT code on r²SCAN's structures: the perfect supercell at its one k-point, and the crystal's own cell on a k-mesh. Having only one k-point shifts that level, usually downwards through the exact exchange, and counting the step from it cancels that error.", "A charge of −2 isn't counted, since its last carriers may belong to the host, and stay near the defect only in so small a cell. But it may be a real state of the defect.", "As the Fermi level rises through the gap, the defect's charge seems to go from 0 to −1, then −2. (0/−1) lies 0.19 eV above the valence-band top and 0.62 eV below the conduction-band bottom. (−1/−2) isn't settled, and came out 0.61 eV above the valence-band top and 0.20 eV below the conduction-band bottom. No positive state was found to be stable in the gap.", "Counting from the valence-band top, the study from r²SCAN's energies, in the same gap, has (0/−1) at 0.24 eV.", "At a charge of 0, it has 3 Tb at 2.30 Å and 1 Pt at 3.03 Å, where Sb had 4 Pt at 2.85 Å and 6 Tb at 3.29 Å (of which 3 Tb are now 4.13 to 4.16 Å away and 3 Pt are now 3.06 to 4.35 Å away), and lies 1.3 Å off the site. At a charge of −1, with one unpaired electron and 67% of the atoms' spin on four Tb and one Pt, it has 3 Tb at 2.26 Å and 1 Pt at 3.02 Å, where Sb had 4 Pt at 2.85 Å and 6 Tb at 3.29 Å (of which 3 Tb are now 4.20 to 4.25 Å away and 3 Pt are now 3.10 to 4.44 Å away), and lies 1.4 Å off the site. At a charge of −2, it has 3 Tb at 2.23 Å and 1 Pt at 3.05 Å, where Sb had 4 Pt at 2.85 Å and 6 Tb at 3.29 Å (of which 3 Tb are now 4.23 to 4.27 Å away and 3 Pt are now 3.13 to 4.40 Å away), and lies 1.5 Å off the site.", "That near the conduction-band bottom, and at so high a charge, (−1/−2) may not lie in the gap at all, given the error of the correction for the cell's size.", "The remaining notes are on the crystal's structure and ground state.", "Without spin–orbit coupling, a narrow gap in r²SCAN of a compound of Sb, Te, Hg or Tl can be too wide as well as too narrow."]}, "run_times": {"this_property": ["Our DFT code, r²SCAN single point (3 atoms, 5×5×5 k-mesh): 4 s on 4 vCPUs (Intel Xeon).", "Our DFT code, HSE06 single point (3 atoms, 6×6×6 k-mesh): 20 s on 16 vCPUs (Intel Xeon).", "Our DFT code, r²SCAN single point with band energies (3 atoms, 7×7×7 k-mesh, bands at 4 k-points): 6 s on 4 vCPUs (Intel Xeon).", "Our DFT code, r²SCAN DFPT Γ-point phonons, permittivity and Born charges with their ground state (3 atoms, 8×8×8 k-mesh, 10×10×10 non-uniform k-mesh for the field's response in a reduced basis): 2.0 min on 4 vCPUs (AMD EPYC).", "pydefect, finite-size charge corrections, 38 runs: 1 to 2 s each on 4 vCPUs (AMD EPYC), summing to 75 s.", "Our DFT code, HSE06 single point of the perfect supercell for the step to the valence-band top (48 atoms, 1 k-point): 36 s on 16 vCPUs (Intel Xeon).", "Our DFT code, HSE06 single point with band edges for the step to the valence-band top (3 atoms, 392 k-points): 23 s on 16 vCPUs (Intel Xeon).", "Its runs, timed or not, include those on the perfect crystal, and the semilocal search for the defect's structures."]}}